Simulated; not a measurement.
{"material": "amorphous SiO₂/largely crystalline HfO₂ with an oxide layer of 75% Ba and 25% Ge", "family": "dipole layers between amorphous silica and largely crystalline hafnia", "design": {"dopant": "Ba", "codopant": "Ge", "share": 25}, "added_cations_1e14_per_cm2": {"Ba": 5.44, "Ge": 1.81}, "method": "Learned potentials made this structure. NEP89 quenched the two films, and PET-MAD relaxed them, and then, with every mass set to 25 u, melted the middle of the stack at 5000 K, held it at 3200 K for 4.5 ps, cooled it to 1400 K in 9 ps and then to 100 K, and relaxed it. r²SCAN at 500 eV (PAW, Γ point, dipole correction) then relaxed it for up to 12 steps, towards 0.12 eV/Å. Atoms tagged 0 stayed where the potentials put them, and those tagged 2 moved as one body. The undoped stacks' and crystalline oxides' values were calculated beforehand in the DFT code, with the same PAW files. A threshold shift is the vacuum step of a blank, which is the same stack with a layer of HfO₂, less this stack's.", "check_against_measurements": "This method missed its check: for six elements, differences between mean shifts were 0.32 V off, where 0.25 was allowed and predicting no change gives 0.44. That supports a large change's direction, and not its size. The other quantities are unchecked. No measured shift was compared for Ba. No measured shift was compared for Ge.", "limits": "There is no silicon channel, gate metal or fixed charge, and the layer was put at the interface by hand. The potentials have no explicit long-range electrostatics. PET-MAD's energies favour large dipoles more than r²SCAN's do, so it probably exaggerates differences between layers. The slab's free faces can set its gap. The melt's height is fixed by an assumed volume for each oxide, which the added thickness mostly repeats.", "note": "This is one small glass. Its step scatters from glass to glass by 0.6 to 1.2 V, depending on the layer, so only the mean of many is a prediction. A state's shares are as the DFT code divides it among the atoms, and another division would give other shares.", "zero_of_the_shifts": "The blank only adds HfO₂ to HfO₂, which should shift nothing, yet its vacuum step lies 0.26 ± 0.05 V from that of the stack with no layer, for an unknown cause. So the zero of these shifts is unsure by about that much, and those from the blank were mostly more negative than the measured ones.", "threshold_shift_of_all_cells_V": {"mean": -1.152, "standard_error": 0.093, "cells": 126, "mean_from_the_stack_with_no_layer": -0.889}, "r2SCAN": {"vacuum_step_hafnia_less_silica_eV": 1.26, "slab_gap_eV": 1.66, "highest_filled_state_shares": {"Si": 0.0, "O": 0.93, "Hf": 0.07, "Ge": 0.0, "Ba": 0.0}, "lowest_empty_state_shares": {"Si": 0.16, "O": 0.57, "Hf": 0.0, "Ge": 0.25, "Ba": 0.02}, "threshold_shift_V": -2.656, "largest_force_left_eV_per_angstrom": 0.306, "dopants": {"Ba": {"effective_coordination_number": 5.57, "oxygen_bond_angstrom": 2.694, "share_of_its_oxygens_on_Si": 0.38, "share_of_its_oxygens_on_Hf": 0.58}, "Ge": {"effective_coordination_number": 4.2, "oxygen_bond_angstrom": 1.803, "share_of_its_oxygens_on_Si": 0.56, "share_of_its_oxygens_on_Hf": 0.33}}, "Si_O_Si_bridges": 44, "oxygens_on_one_Si": 8, "O_O_bonds": 0}, "structure_from_the_learned_potentials": {"cell_angstrom": [10.5, 10.5, 29.0], "elements": "Si O O Si O O O O O O O O O O Si O O O O Si O Si O Si O O O Si O O Si O Si Si O O O O O Si O O Si Si Si Si Si O O O O O O Si Si O O O Si Si Si Si O O O O O O Si Si O O O O Hf O O Hf Hf O O Hf O O O O O Hf Hf O O Hf Hf O O Hf O O O O O Hf O O O Hf Hf Hf O O Hf O O O Hf O O O O O O O O Hf O Hf Hf Hf Hf O O O O O O O O Hf Hf Hf Hf O O O Ge O Ba O O O Ge Ba Ba O O O Ba Ba O O Ba O", "tags": "100111110011010010000000101011011001100100010100000110010011110011111001221221222221111112221121211121212221121212221122112211212111221212221111111111111111111111", "positions_angstrom": [[5.712, 4.756, 9.464], [6.033, 1.217, 6.05], [3.886, 8.082, 8.366], [4.112, 4.706, 12.045], [1.601, 1.332, 11.718], [0.236, 9.887, 14.574], [10.379, 0.544, 9.53], [7.159, 5.294, 10.155], [4.447, 2.524, 7.776], [1.002, 2.716, 5.013], [3.452, 3.155, 12.156], [9.504, 1.279, 11.944], [8.086, 0.843, 7.736], [1.342, 7.7, 9.472], [3.244, 1.565, 8.306], [6.092, 9.52, 7.582], [0.545, 6.172, 11.677], [9.304, 9.105, 7.785], [6.905, 5.936, 5.778], [1.547, 9.244, 5.617], [5.449, 5.414, 8.029], [9.769, 4.477, 8.246], [0.288, 3.91, 7.145], [2.596, 6.413, 5.74], [6.777, 1.123, 11.487], [10.462, 9.365, 5.338], [8.186, 9.905, 10.055], [6.982, 0.121, 6.752], [6.304, 3.201, 9.484], [4.321, 0.593, 11.937], [2.14, 1.703, 5.628], [1.381, 5.266, 14.214], [1.558, 6.217, 12.962], [4.805, 9.402, 8.553], [7.857, 9.764, 5.684], [8.964, 3.384, 9.136], [9.096, 8.421, 12.978], [8.753, 5.523, 7.555], [1.642, 5.239, 5.142], [3.172, 1.732, 11.433], [5.622, 3.816, 5.877], [9.032, 7.354, 5.721], [8.516, 5.862, 5.992], [8.004, 1.82, 12.344], [4.952, 2.414, 6.226], [0.241, 0.603, 11.152], [9.152, 8.893, 6.149], [4.192, 6.049, 5.72], [2.104, 0.169, 5.076], [2.278, 7.878, 5.035], [9.487, 4.816, 5.13], [3.09, 1.942, 9.843], [0.392, 9.598, 11.746], [5.515, 5.344, 6.393], [2.284, 7.912, 8.117], [5.286, 9.641, 10.05], [2.138, 6.531, 7.295], [2.01, 1.713, 7.264], [9.041, 10.397, 8.749], [0.171, 8.98, 13.283], [0.19, 6.752, 10.194], [7.72, 3.722, 10.111], [3.814, 0.082, 8.144], [1.738, 9.137, 7.22], [0.058, 5.409, 9.312], [7.752, 1.732, 13.88], [4.476, 4.947, 10.46], [6.69, 9.088, 12.052], [5.784, 10.358, 11.384], [0.465, 4.179, 5.555], [3.65, 2.209, 5.278], [3.051, 5.916, 12.355], [7.262, 10.15, 23.921], [2.015, 3.139, 23.938], [7.536, 8.458, 19.91], [2.015, 10.144, 23.926], [4.458, 6.636, 23.987], [1.901, 8.43, 19.856], [5.887, 3.14, 22.446], [9.702, 3.143, 23.984], [7.262, 3.147, 23.914], [0.642, 10.145, 22.454], [9.704, 6.646, 23.978], [0.628, 4.956, 18.155], [0.912, 9.97, 20.364], [6.088, 10.122, 20.279], [6.137, 6.64, 20.366], [5.221, 3.081, 18.468], [7.372, 5.022, 19.841], [2.014, 6.646, 23.936], [4.458, 3.134, 23.982], [0.644, 3.146, 22.463], [2.152, 5.028, 19.73], [8.688, 2.913, 19.685], [10.027, 4.894, 22.169], [5.08, 10.146, 18.097], [2.051, 8.392, 21.974], [8.603, 10.133, 19.519], [6.022, 3.307, 16.468], [9.19, 2.696, 16.847], [7.299, 8.394, 21.969], [9.976, 6.644, 18.549], [10.025, 8.396, 22.163], [3.573, 3.828, 19.144], [2.054, 4.897, 21.981], [8.557, 8.395, 23.551], [3.306, 1.387, 23.559], [7.54, 1.265, 19.937], [8.637, 6.706, 20.064], [7.3, 4.902, 21.965], [10.319, 3.165, 18.539], [4.458, 10.137, 23.985], [0.733, 6.688, 20.232], [9.704, 10.145, 23.977], [8.554, 1.394, 23.548], [7.298, 1.395, 21.963], [3.935, 1.4, 18.459], [6.273, 9.752, 16.337], [10.026, 1.398, 22.164], [4.771, 1.388, 22.163], [8.494, 7.884, 17.674], [6.434, 1.28, 18.267], [4.776, 4.891, 22.172], [3.306, 8.386, 23.56], [6.205, 3.164, 20.236], [4.549, 6.814, 18.798], [8.554, 4.894, 23.551], [6.721, 7.792, 16.584], [5.888, 10.14, 22.452], [0.864, 3.404, 20.25], [3.616, 8.847, 18.797], [3.511, 10.432, 16.522], [2.05, 1.399, 21.975], [4.774, 8.388, 22.169], [8.591, 5.042, 18.09], [7.264, 6.646, 23.93], [2.94, 6.063, 17.902], [0.645, 6.645, 22.46], [5.893, 6.641, 22.457], [3.31, 4.888, 23.565], [7.863, 4.212, 16.33], [4.81, 7.284, 16.622], [6.111, 8.308, 18.491], [0.716, 8.192, 18.072], [8.381, 8.749, 11.365], [9.207, 7.476, 10.423], [2.371, 8.106, 16.15], [5.302, 4.777, 13.085], [8.044, 3.328, 11.646], [3.318, 6.659, 20.336], [2.73, 1.439, 17.142], [7.734, 5.749, 13.071], [4.095, 4.984, 15.566], [8.845, 4.305, 14.668], [5.9, 5.109, 18.405], [3.059, 2.607, 15.894], [9.606, 10.269, 17.057], [5.446, 1.296, 14.862], [7.12, 6.102, 15.602], [1.323, 7.799, 13.458], [0.336, 2.868, 14.676], [1.05, 1.624, 17.625]]}, "structure_after_r2SCAN": {"cell_angstrom": [10.5, 10.5, 29.0], "elements": "Si O O Si O O O O O O O O O O Si O O O O Si O Si O Si O O O Si O O Si O Si Si O O O O O Si O O Si Si Si Si Si O O O O O O Si Si O O O Si Si Si Si O O O O O O Si Si O O O O Hf O O Hf Hf O O Hf O O O O O Hf Hf O O Hf Hf O O Hf O O O O O Hf O O O Hf Hf Hf O O Hf O O O Hf O O O O O O O O Hf O Hf Hf Hf Hf O O O O O O O O Hf Hf Hf Hf O O O Ge O Ba O O O Ge Ba Ba O O O Ba Ba O O Ba O", "tags": "100111110011010010000000101011011001100100010100000110010011110011111001221221222221111112221121211121212221121212221122112211212111221212221111111111111111111111", "positions_angstrom": [[5.651, 4.734, 9.472], [6.033, 1.217, 6.05], [3.886, 8.082, 8.366], [3.992, 4.559, 12.067], [1.662, 0.966, 11.638], [0.12, 9.867, 14.501], [10.397, 0.526, 9.448], [7.08, 5.322, 10.134], [4.447, 2.524, 7.776], [1.002, 2.716, 5.013], [3.266, 3.046, 12.124], [9.572, 1.51, 11.766], [8.086, 0.843, 7.736], [1.35, 7.728, 9.463], [3.244, 1.565, 8.306], [6.092, 9.52, 7.582], [0.539, 6.141, 11.584], [9.304, 9.105, 7.785], [6.905, 5.936, 5.778], [1.547, 9.244, 5.617], [5.449, 5.414, 8.029], [9.769, 4.477, 8.246], [0.288, 3.91, 7.145], [2.596, 6.413, 5.74], [6.827, 1.164, 11.4], [10.462, 9.365, 5.338], [8.188, 9.897, 10.02], [6.982, 0.121, 6.752], [6.299, 3.206, 9.443], [4.388, 0.577, 11.882], [2.14, 1.703, 5.628], [1.105, 5.371, 14.169], [1.464, 6.232, 12.911], [4.805, 9.402, 8.553], [7.857, 9.764, 5.684], [8.95, 3.424, 9.157], [9.061, 8.165, 12.99], [8.753, 5.523, 7.555], [1.642, 5.239, 5.142], [3.155, 1.602, 11.404], [5.622, 3.816, 5.877], [9.032, 7.354, 5.721], [8.516, 5.862, 5.992], [8.038, 1.872, 12.28], [4.952, 2.414, 6.226], [0.188, 0.594, 11.076], [9.152, 8.893, 6.149], [4.192, 6.049, 5.72], [2.104, 0.169, 5.076], [2.278, 7.878, 5.035], [9.487, 4.816, 5.13], [3.051, 1.929, 9.83], [-0.065, 9.586, 11.693], [5.515, 5.344, 6.393], [2.284, 7.912, 8.117], [5.314, 9.607, 10.045], [2.138, 6.531, 7.295], [2.01, 1.713, 7.264], [9.031, 10.395, 8.736], [0.036, 8.894, 13.281], [0.183, 6.754, 10.138], [7.685, 3.766, 10.114], [3.814, 0.082, 8.144], [1.738, 9.137, 7.22], [0.111, 5.423, 9.237], [7.891, 1.629, 13.812], [4.407, 4.849, 10.477], [6.802, 9.142, 12.028], [5.874, 10.362, 11.35], [0.465, 4.179, 5.555], [3.65, 2.209, 5.278], [2.975, 5.799, 12.417], [6.996, 10.601, 23.712], [1.748, 3.59, 23.729], [7.305, 8.89, 19.727], [1.749, 10.595, 23.717], [4.192, 7.087, 23.778], [1.679, 8.884, 19.659], [5.621, 3.59, 22.238], [9.436, 3.594, 23.775], [6.996, 3.598, 23.706], [0.376, 10.596, 22.246], [9.438, 7.097, 23.769], [0.42, 5.412, 17.911], [0.668, 10.41, 20.117], [5.833, 10.585, 20.054], [5.917, 7.112, 20.156], [4.971, 3.526, 18.28], [7.166, 5.46, 19.67], [1.748, 7.097, 23.728], [4.192, 3.585, 23.773], [0.378, 3.596, 22.254], [1.919, 5.492, 19.508], [8.398, 3.417, 19.567], [9.761, 5.345, 21.96], [4.88, 10.611, 17.926], [1.784, 8.843, 21.766], [8.338, 10.598, 19.339], [5.733, 3.756, 16.299], [8.856, 3.071, 16.754], [7.033, 8.844, 21.761], [9.77, 7.1, 18.344], [9.759, 8.846, 21.954], [3.231, 4.33, 18.548], [1.788, 5.348, 21.773], [8.291, 8.845, 23.343], [3.04, 1.838, 23.351], [7.276, 1.729, 19.748], [8.419, 7.154, 19.861], [7.034, 5.353, 21.757], [10.018, 3.677, 18.364], [4.191, 10.588, 23.776], [0.518, 7.124, 20.006], [9.437, 10.595, 23.769], [8.287, 1.845, 23.34], [7.031, 1.846, 21.754], [3.687, 1.84, 18.338], [6.037, 10.181, 16.115], [9.76, 1.848, 21.956], [4.505, 1.838, 21.954], [8.28, 8.322, 17.484], [6.193, 1.748, 18.048], [4.51, 5.341, 21.963], [3.04, 8.837, 23.351], [5.893, 3.607, 20.053], [4.35, 7.296, 18.619], [8.288, 5.345, 23.343], [6.516, 8.247, 16.38], [5.622, 10.591, 22.243], [0.633, 3.871, 20.022], [3.421, 9.292, 18.626], [3.331, 10.899, 16.375], [1.784, 1.85, 21.766], [4.508, 8.839, 21.96], [8.433, 5.43, 17.947], [6.998, 7.096, 23.722], [2.638, 6.682, 17.747], [0.379, 7.096, 22.251], [5.627, 7.091, 22.248], [3.043, 5.338, 23.356], [7.557, 4.647, 16.223], [4.639, 7.648, 16.42], [5.906, 8.764, 18.275], [0.492, 8.658, 17.866], [8.522, 8.772, 11.352], [9.215, 7.472, 10.331], [2.237, 8.627, 16.015], [5.173, 4.531, 13.109], [7.967, 3.406, 11.652], [3.143, 7.04, 20.161], [2.507, 1.892, 17.0], [7.378, 5.943, 12.984], [3.575, 5.33, 15.633], [8.431, 4.474, 14.512], [5.728, 5.539, 18.211], [2.803, 2.936, 15.645], [9.419, 10.672, 16.993], [5.338, 1.81, 14.697], [7.018, 6.535, 15.446], [1.328, 7.865, 13.273], [-0.033, 3.059, 14.667], [0.799, 2.122, 17.378]]}, "run_times": ["melt and quench of 2 cells with the learned potential PET-MAD, 64 runs (162 atoms): 2,371 to 5,927 s each on 4 vCPUs (AMD EPYC, Intel Xeon).", "r²SCAN relaxation, 126 runs (162 atoms): 121 to 983 s each on 16 vCPUs (AMD EPYC, Intel Xeon).", "HSE06 single point, 4 runs (162 atoms): 377 to 1,024 s each on 16 vCPUs (AMD EPYC, Intel Xeon).", "r²SCAN relaxation (162 atoms): 635 s on 16 vCPUs (AMD EPYC)."]}